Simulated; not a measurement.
{"subject": "A step of wet etching: the Si–Si bond of SiH(NH₂)₂–SiH₃, attacked in water by HF₂⁻, with 3 further water molecules", "context": "The cluster is a free molecule that stands for one site of silicon-rich nitride, with no lattice to hold it. The etchant is met in buffered and dilute HF. Clusters and etchants are crossed systematically, so this needn't be a workable etch, and one step's rate isn't a film's etch rate.", "cluster_smiles": "N[SiH:1](N)[SiH3:2]", "etchant_smiles": "[F-:3].F", "numbered_atoms": "1 is the centre, 2 leaves it, and 3 or an atom like it attacks. Protons on N, O, S and halogens are free to move, so the names are of the starting forms.", "total_charge": -1, "method": {"search": "A learned potential (OrbMol-v2), with a correction for the solvent that we fitted to DFT, searched at random for the complexes, intermediates and saddles, with protons passing directly or by way of the other molecules. It kept only paths on which the named etchant breaks the named bond, though a water may bind the centre too, and which leave the cluster's other bonds whole. So an attack by another of the molecules, on another bond or on a capping group may be faster. Most of that search ran on a quicker network that we taught to copy the potential, which then refined the lowest. All structures are closed shells, so no path by way of radicals, or of the solid's own electrons and holes, was searched.", "structures_and_vibrations": "B3LYP-D4 in PySCF, in a C-PCM continuum of water with SMD's radii (but at least 2 Å for metals), then converged the lowest candidates, followed each saddle downhill to both its ends by relaxations in short steps, and gave the vibrations, by differences of its forces. Its basis is def2-SVP on H to F, and def2-TZVP on heavier atoms without the main groups' f functions, with diffuse functions on N, chalcogens and halogens. Every structure, vibration and energy here is from DFT or beyond. ", "energies": "Final energies are single points by PySCF, in the def2-TZVPD basis with density fitting, in SMD's continuum of water at 25 °C, with SMD18's radii for Br and I and at least 2 Å for each metal. Elements past Kr have def2's scalar-relativistic core potentials, and there is no other relativity, no spin–orbit coupling and no counterpoise correction. The second continuum is C-PCM, with 1.2 times the van der Waals radii (1.32 Å for H, and at least 2.4 Å for metals) and no surface tensions. The values in a vacuum are on the same structures. There most ions with two or more negative charges don't bind their last electrons, which only the basis holds in. CCSD(T) is a composite estimate of its basis limit in a vacuum, with ωB97M-V's solvation energy added: Hartree–Fock in quadruple zeta, MP2's correlation extrapolated from triple and quadruple zeta (both by PySCF), and Psi4's DLPNO-CCSD(T) less its local MP2 in triple zeta, with its normal cut-offs, but for a tight one on pairs and looser ones on triples. The bases are jun-cc-pV(n+d)Z for H, B to F and Al to Cl, cc-pwCVnZ for the d block, and aug-cc-pwCVnZ less its highest diffuse shell for the heavier p block, with core potentials from Cu on. The d block's outer cores and the heavier p block's d shells are correlated, and other cores are frozen. On 14 small reactions of ours, the local approximation was 0.014 eV (0.6% of their mean size) from canonical CCSD(T) on average, and at most 0.04 eV (3%), and bound every complex a little too weakly.", "charges_and_bond_orders": "Charges, Wiberg's bond orders (both in intrinsic atomic orbitals) and frontier levels are ωB97M-V's in SMD. Atoms are numbered by their lines in that point's own structure, and angles are in degrees.", "free_energies": "A free energy adds to each method's energy the zero-point and thermal terms of a rigid rotor and harmonic oscillator, with Grimme's free-rotor entropy for soft modes, at 1 mol/L. Each state is the lowest arrangement that was found for it, with no symmetry number or entropy of conformers, so values are for one bond. Changes of conformer and of hydrogen bonds, the moves of protons away from an intermediate's centre or within the reactants' and products' complexes, and a metal's uptake of water are all taken to be fast.", "barriers_and_rates": "The barrier is the largest rise in free energy along the path, from the separate reactants, their complex, or any intermediate that is reached before that rise's top. B3LYP-D4, with estimated thermal terms, judges which minima off the path are so reached. But where such a minimum seemed deep enough to raise the barrier, and its way in lay within about 30 kJ/mol of that top, ωB97M-V at 25 °C settles it for all methods. Every method's barrier is along the path that is lowest by ωB97M-V, which needn't be its own lowest. Rates are Eyring's, with no tunnelling or recrossing. The continuum is that of pure water at 25 °C at every temperature, which is a rough stand-in for a hot or concentrated bath, and its own entropy is counted in the energy. Bringing molecules together costs a gas's entropy here, so a barrier from the separate reactants probably grows too fast with temperature, by roughly 15 kJ/mol in 100 K, and these rates give no reliable activation energy."}, "known_errors": "These calculations missed their check against measurements, in every method. On 31 measured rates of molecules in water, ωB97M-V's barriers are 13 kJ/mol (17%) off on average, which is over a hundredfold in rate. It orders 49 of 53 clearly different pairs of molecules' rates rightly, but its differences are about as far off as the measured ones are large. Against 19 etch rates of Si, Ge and their compounds, each taken as one site's barrier, it's 27 kJ/mol (30%) off, and orders only 16 of 21 clear pairs rightly, so it doesn't predict selectivities. Its 22 activation energies are 30 kJ/mol (51%) too low on average. No molecule tested an oxidation, fluoride's attack on Si, or any bond of Si or Ge but Si–O, and nothing tested HfO₂, ZrO₂, a low-k film or any III–V compound but AlN. For Si–Si and Si–H bonds, ωB97M-V's barriers are 4 kJ/mol (5%) off on average against five etch rates of silicon, in baths with no oxidant. In our own tests, three new searches in place of the one, with an earlier and less thorough way of following them up, moved 102 barriers by 4 kJ/mol (6%) on average, 13 of them by over 10, and by at most 26. Converging and vibrating the structures again in a triple-zeta basis on every atom moved 21 smaller cases' barriers by 1.2 kJ/mol (1.4%) on average, and by at most 4. The forces leave out the grid's response. Adding it, on a finer grid, moved 34 structures' free energies by 0.3 kJ/mol on average (0.4% of a typical barrier), and by at most 3.", "separate_reactants": {"about": "The zero of every level is the cluster alone at 1 mol/L, and the etchant together with its waters at 1 mol/L, each in the continuum. The etchant's waters are arranged as in a further search, for forms with fewer hydrogen bonds, whose softer vibrations lower the free energy. ", "cluster": {"centre": "Si2", "centre's_charge": 1.08, "centre's_neighbours": [{"atoms": "Si2–Si4", "group": "SiH₃, which leaves", "length_ang": 2.348, "bond_order": 0.96, "charge": 0.33}, {"atoms": "Si2–N1", "group": "NH₂", "length_ang": 1.729, "bond_order": 0.84, "charge": -1.05, "hydrogen_bonds_accepted": 0, "angle_from_the_leaving_atom": 107}, {"atoms": "Si2–N3", "group": "NH₂", "length_ang": 1.73, "bond_order": 0.84, "charge": -1.05, "hydrogen_bonds_accepted": 0, "angle_from_the_leaving_atom": 107}, {"atoms": "Si2–H7", "group": "H", "length_ang": 1.485, "bond_order": 0.91, "charge": -0.18, "angle_from_the_leaving_atom": 113}], "highest_filled_eV": -9.4, "lowest_empty_eV": 1.116}, "etchant_with_its_waters": {"molecules": "HF₂⁻ + 3 H₂O", "highest_filled_eV": -11.33, "imaginary_modes_counted_as_real_per_cm": ["52i"]}}, "mechanism": "associative: the centre takes a new group, and the bond breaks afterwards", "lowest_path_found": [{"point": "the reactants' complex", "molecules": "Si₂H₉N₂⁺ + 2 F⁻ + 3 H₂O", "free_energy_at_25_C_kJ_per_mol": {"ωB97M-V": 44.9, "PBE0-D3(BJ)": 34.0, "r²SCAN-D4": 29.7, "LC-ωPBE-D3(BJ)": 41.8, "CCSD(T)": 50.7, "ωB97M-V in C-PCM": 53.6}, "energy_without_thermal_terms_by_ωB97M-V_kJ_per_mol": -39.3, "centre": "Si2", "centre's_charge": 1.08, "centre's_neighbours": [{"atoms": "Si2–Si4", "group": "SiH₃, which leaves", "length_ang": 2.35, "bond_order": 0.95, "charge": 0.35}, {"atoms": "Si2–N1", "group": "NH₃", "length_ang": 1.818, "bond_order": 0.66, "charge": -0.83, "hydrogen_bonds_accepted": 0, "angle_from_the_leaving_atom": 106}, {"atoms": "Si2–N3", "group": "NH₂", "length_ang": 1.722, "bond_order": 0.86, "charge": -1.01, "hydrogen_bonds_accepted": 1, "angle_from_the_leaving_atom": 116}, {"atoms": "Si2–H12", "group": "H", "length_ang": 1.479, "bond_order": 0.93, "charge": -0.14, "angle_from_the_leaving_atom": 113}]}, {"point": "saddle 1", "what": "Between the two ends of its descents, Si2–F5 forms.", "unstable_mode_per_cm": "61i", "that_mode_mostly_changes": ["Si2–F5"], "free_energy_at_25_C_kJ_per_mol": {"ωB97M-V": 41.3, "PBE0-D3(BJ)": 42.9, "r²SCAN-D4": 31.9, "LC-ωPBE-D3(BJ)": 42.3, "CCSD(T)": 52.3, "ωB97M-V in C-PCM": 52.5}, "energy_without_thermal_terms_by_ωB97M-V_kJ_per_mol": -42.9, "note": "By ωB97M-V, with the thermal terms, it lies under a neighbouring minimum, and so is no barrier from that side.", "centre": "Si2", "centre's_charge": 1.07, "centre's_neighbours": [{"atoms": "Si2–Si4", "group": "SiH₃, which leaves", "length_ang": 2.333, "bond_order": 0.96, "charge": 0.39}, {"atoms": "Si2–N1", "group": "NH₂", "length_ang": 1.701, "bond_order": 0.93, "charge": -1.01, "hydrogen_bonds_accepted": 0, "angle_from_the_leaving_atom": 118}, {"atoms": "Si2–N3", "group": "NH₃", "length_ang": 1.857, "bond_order": 0.59, "charge": -0.8, "hydrogen_bonds_accepted": 0, "angle_from_the_leaving_atom": 110}, {"atoms": "Si2–F5", "group": "F", "length_ang": 2.496, "bond_order": 0.1, "charge": -0.71, "hydrogen_bonds_accepted": 2, "angle_from_the_leaving_atom": 71}, {"atoms": "Si2–H12", "group": "H", "length_ang": 1.492, "bond_order": 0.89, "charge": -0.19, "angle_from_the_leaving_atom": 110}], "other_imaginary_modes_counted_as_real_per_cm": ["44i"]}, {"point": "intermediate 1", "what": "an adduct", "molecules": "Si₂H₉N₂F + F⁻ + 3 H₂O", "free_energy_at_25_C_kJ_per_mol": {"ωB97M-V": -21.9, "PBE0-D3(BJ)": -22.1, "r²SCAN-D4": -29.1, "LC-ωPBE-D3(BJ)": -20.3, "CCSD(T)": -17.9, "ωB97M-V in C-PCM": -12.8}, "energy_without_thermal_terms_by_ωB97M-V_kJ_per_mol": -101.2, "centre": "Si2", "centre's_charge": 1.19, "centre's_neighbours": [{"atoms": "Si2–Si4", "group": "SiH₃, which leaves", "length_ang": 2.359, "bond_order": 0.91, "charge": 0.29}, {"atoms": "Si2–N1", "group": "NH₂", "length_ang": 1.749, "bond_order": 0.78, "charge": -1.0, "hydrogen_bonds_accepted": 1, "angle_from_the_leaving_atom": 121}, {"atoms": "Si2–N3", "group": "NH₃", "length_ang": 2.046, "bond_order": 0.41, "charge": -0.78, "hydrogen_bonds_accepted": 0, "angle_from_the_leaving_atom": 92}, {"atoms": "Si2–F5", "group": "F", "length_ang": 1.741, "bond_order": 0.45, "charge": -0.67, "hydrogen_bonds_accepted": 0, "angle_from_the_leaving_atom": 91}, {"atoms": "Si2–H12", "group": "H", "length_ang": 1.488, "bond_order": 0.85, "charge": -0.22, "angle_from_the_leaving_atom": 119}], "imaginary_modes_counted_as_real_per_cm": ["9i"]}, {"point": "saddle 2", "what": "Between the two ends of its descents, Si2–F5 forms.", "unstable_mode_per_cm": "133i", "that_mode_mostly_changes": ["Si2–F5"], "free_energy_at_25_C_kJ_per_mol": {"ωB97M-V": 33.8, "PBE0-D3(BJ)": 43.1, "r²SCAN-D4": 26.7, "LC-ωPBE-D3(BJ)": 44.2, "CCSD(T)": 47.7, "ωB97M-V in C-PCM": 41.0}, "energy_without_thermal_terms_by_ωB97M-V_kJ_per_mol": -58.2, "centre": "Si2", "centre's_charge": 1.17, "centre's_neighbours": [{"atoms": "Si2–Si4", "group": "SiH₃, which leaves", "length_ang": 2.359, "bond_order": 0.91, "charge": 0.32}, {"atoms": "Si2–N1", "group": "NH₂", "length_ang": 1.803, "bond_order": 0.71, "charge": -0.96, "hydrogen_bonds_accepted": 1, "angle_from_the_leaving_atom": 153}, {"atoms": "Si2–N3", "group": "NH₃", "length_ang": 2.053, "bond_order": 0.4, "charge": -0.76, "hydrogen_bonds_accepted": 0, "angle_from_the_leaving_atom": 89}, {"atoms": "Si2–F5", "group": "F", "length_ang": 2.292, "bond_order": 0.16, "charge": -0.68, "hydrogen_bonds_accepted": 2, "angle_from_the_leaving_atom": 74}, {"atoms": "Si2–F6", "group": "F", "length_ang": 1.77, "bond_order": 0.44, "charge": -0.65, "hydrogen_bonds_accepted": 1, "angle_from_the_leaving_atom": 88}, {"atoms": "Si2–H12", "group": "H", "length_ang": 1.504, "bond_order": 0.83, "charge": -0.25, "angle_from_the_leaving_atom": 106}]}, {"point": "intermediate 2", "what": "an adduct", "molecules": "Si₂H₉N₂F₂⁻ + 3 H₂O", "free_energy_at_25_C_kJ_per_mol": {"ωB97M-V": 2.4, "PBE0-D3(BJ)": 7.0, "r²SCAN-D4": -7.0, "LC-ωPBE-D3(BJ)": 12.9, "CCSD(T)": 11.2, "ωB97M-V in C-PCM": 3.8}, "energy_without_thermal_terms_by_ωB97M-V_kJ_per_mol": -85.5, "centre": "Si2", "centre's_charge": 1.3, "centre's_neighbours": [{"atoms": "Si2–Si4", "group": "SiH₃, which leaves", "length_ang": 2.443, "bond_order": 0.79, "charge": 0.16}, {"atoms": "Si2–N1", "group": "NH₂", "length_ang": 1.846, "bond_order": 0.61, "charge": -0.97, "hydrogen_bonds_accepted": 1, "angle_from_the_leaving_atom": 93}, {"atoms": "Si2–N3", "group": "NH₃", "length_ang": 2.058, "bond_order": 0.39, "charge": -0.75, "hydrogen_bonds_accepted": 0, "angle_from_the_leaving_atom": 90}, {"atoms": "Si2–F5", "group": "F", "length_ang": 1.781, "bond_order": 0.4, "charge": -0.65, "hydrogen_bonds_accepted": 1, "angle_from_the_leaving_atom": 175}, {"atoms": "Si2–F6", "group": "F", "length_ang": 1.742, "bond_order": 0.46, "charge": -0.67, "hydrogen_bonds_accepted": 0, "angle_from_the_leaving_atom": 94}, {"atoms": "Si2–H12", "group": "H", "length_ang": 1.527, "bond_order": 0.77, "charge": -0.29, "angle_from_the_leaving_atom": 90}]}, {"point": "saddle 3", "what": "Between the two ends of its descents, Si2–Si4 breaks.", "unstable_mode_per_cm": "162i", "that_mode_mostly_changes": ["Si2–Si4"], "free_energy_at_25_C_kJ_per_mol": {"ωB97M-V": 24.3, "PBE0-D3(BJ)": 34.9, "r²SCAN-D4": 20.7, "LC-ωPBE-D3(BJ)": 51.6, "CCSD(T)": 34.2, "ωB97M-V in C-PCM": 26.9}, "energy_without_thermal_terms_by_ωB97M-V_kJ_per_mol": -62.9, "centre": "Si2", "centre's_charge": 1.54, "centre's_neighbours": [{"atoms": "Si2–Si4", "group": "SiH₃, which leaves", "length_ang": 3.061, "bond_order": 0.29, "charge": -0.26}, {"atoms": "Si2–N1", "group": "NH₂", "length_ang": 1.769, "bond_order": 0.73, "charge": -0.99, "hydrogen_bonds_accepted": 1, "angle_from_the_leaving_atom": 93}, {"atoms": "Si2–N3", "group": "NH₃", "length_ang": 2.0, "bond_order": 0.42, "charge": -0.77, "hydrogen_bonds_accepted": 0, "angle_from_the_leaving_atom": 86}, {"atoms": "Si2–F5", "group": "F", "length_ang": 1.687, "bond_order": 0.51, "charge": -0.61, "hydrogen_bonds_accepted": 1, "angle_from_the_leaving_atom": 163}, {"atoms": "Si2–F6", "group": "F", "length_ang": 1.721, "bond_order": 0.48, "charge": -0.62, "hydrogen_bonds_accepted": 1, "angle_from_the_leaving_atom": 93}, {"atoms": "Si2–H12", "group": "H", "length_ang": 1.481, "bond_order": 0.8, "charge": -0.22, "angle_from_the_leaving_atom": 64}]}, {"point": "intermediate 3", "what": "an intermediate with the bond broken and a new group on the centre", "molecules": "SiH₆N₂F₂ + SiH₃⁻ + 3 H₂O", "free_energy_at_25_C_kJ_per_mol": {"ωB97M-V": -20.4, "PBE0-D3(BJ)": -12.1, "r²SCAN-D4": -23.6, "LC-ωPBE-D3(BJ)": 4.6, "CCSD(T)": -12.3, "ωB97M-V in C-PCM": -22.8}, "energy_without_thermal_terms_by_ωB97M-V_kJ_per_mol": -103.1, "centre": "Si2", "centre's_charge": 1.66, "centre's_neighbours": [{"atoms": "Si2–Si4", "group": "SiH₃, which leaves", "length_ang": 4.459, "bond_order": 0, "charge": -0.31}, {"atoms": "Si2–N1", "group": "NH₂", "length_ang": 1.73, "bond_order": 0.78, "charge": -1.01, "hydrogen_bonds_accepted": 1, "angle_from_the_leaving_atom": 54}, {"atoms": "Si2–N3", "group": "NH₃", "length_ang": 1.985, "bond_order": 0.43, "charge": -0.77, "hydrogen_bonds_accepted": 0, "angle_from_the_leaving_atom": 56}, {"atoms": "Si2–F5", "group": "F", "length_ang": 1.652, "bond_order": 0.57, "charge": -0.61, "hydrogen_bonds_accepted": 0, "angle_from_the_leaving_atom": 138}, {"atoms": "Si2–F6", "group": "F", "length_ang": 1.703, "bond_order": 0.5, "charge": -0.66, "hydrogen_bonds_accepted": 0, "angle_from_the_leaving_atom": 127}, {"atoms": "Si2–H12", "group": "H", "length_ang": 1.479, "bond_order": 0.82, "charge": -0.24, "angle_from_the_leaving_atom": 82}]}, {"point": "saddle 4", "what": "Between the two ends of its descents, H18 moves from O7 to Si4.", "unstable_mode_per_cm": "1392i", "that_mode_mostly_changes": ["O7–H18", "Si4–H18"], "free_energy_at_25_C_kJ_per_mol": {"ωB97M-V": 4.6, "PBE0-D3(BJ)": 8.0, "r²SCAN-D4": -12.1, "LC-ωPBE-D3(BJ)": 23.0, "CCSD(T)": 13.2, "ωB97M-V in C-PCM": 3.9}, "energy_without_thermal_terms_by_ωB97M-V_kJ_per_mol": -67.3, "centre": "Si2", "centre's_charge": 1.67, "centre's_neighbours": [{"atoms": "Si2–Si4", "group": "SiH₃, which leaves", "length_ang": 4.573, "bond_order": 0, "charge": 0.06}, {"atoms": "Si2–N1", "group": "NH₂", "length_ang": 1.725, "bond_order": 0.8, "charge": -1.03, "hydrogen_bonds_accepted": 1, "angle_from_the_leaving_atom": 114}, {"atoms": "Si2–N3", "group": "NH₃", "length_ang": 1.987, "bond_order": 0.43, "charge": -0.79, "hydrogen_bonds_accepted": 0, "angle_from_the_leaving_atom": 65}, {"atoms": "Si2–F5", "group": "F", "length_ang": 1.705, "bond_order": 0.5, "charge": -0.66, "hydrogen_bonds_accepted": 0, "angle_from_the_leaving_atom": 115}, {"atoms": "Si2–F6", "group": "F", "length_ang": 1.652, "bond_order": 0.57, "charge": -0.61, "hydrogen_bonds_accepted": 0, "angle_from_the_leaving_atom": 117}, {"atoms": "Si2–H12", "group": "H", "length_ang": 1.476, "bond_order": 0.82, "charge": -0.25, "angle_from_the_leaving_atom": 23}], "other_changing_bonds": [{"atoms": "Si4–H18", "length_ang": 1.788, "bond_order": 0.62}, {"atoms": "O7–H18", "length_ang": 1.309, "bond_order": 0.34}]}, {"point": "the products' complex", "molecules": "SiH₇N₂OF + SiH₄ + F⁻ + 2 H₂O", "free_energy_at_25_C_kJ_per_mol": {"ωB97M-V": -126.2, "PBE0-D3(BJ)": -104.0, "r²SCAN-D4": -124.6, "LC-ωPBE-D3(BJ)": -113.1, "CCSD(T)": -117.9, "ωB97M-V in C-PCM": -118.1}, "energy_without_thermal_terms_by_ωB97M-V_kJ_per_mol": -207.0, "centre": "Si2", "centre's_charge": 1.61, "centre's_neighbours": [{"atoms": "Si2–Si4", "group": "SiH₄, which leaves", "length_ang": 4.055, "bond_order": 0, "charge": 0.57}, {"atoms": "Si2–N1", "group": "NH₂", "length_ang": 1.736, "bond_order": 0.78, "charge": -1.02, "hydrogen_bonds_accepted": 1}, {"atoms": "Si2–N3", "group": "NH₃", "length_ang": 1.984, "bond_order": 0.43, "charge": -0.78, "hydrogen_bonds_accepted": 0}, {"atoms": "Si2–F5", "group": "F", "length_ang": 1.726, "bond_order": 0.48, "charge": -0.67, "hydrogen_bonds_accepted": 0}, {"atoms": "Si2–O9", "group": "OH", "length_ang": 1.684, "bond_order": 0.7, "charge": -0.93, "hydrogen_bonds_accepted": 0}, {"atoms": "Si2–H12", "group": "H", "length_ang": 1.484, "bond_order": 0.8, "charge": -0.26}]}], "net_reaction": {"about": "That bond's reaction with the neutral reagent, between separate molecules in the continuum with no explicit water, each at 1 mol/L but for water, which is pure. Against eight measured equilibria, ωB97M-V's net reactions are 28 kJ/mol (109%) too favourable for the four in which HF replaces a borate's OH, and 6 (47%) off on average for the rest. Against the NBS tables (Wagman et al., J. Phys. Chem. Ref. Data 11, Suppl. 2, 1982), ωB97M-V in SMD hydrates a lone HF 14 kJ/mol (43%) too weakly, and a water 4 kJ/mol (16%) too strongly, which by itself makes the side with HF too high.", "smiles": "F + N[SiH](N)[SiH3] >> N[SiH](N)F + [SiH4]", "free_energy_at_25_C_kJ_per_mol": {"ωB97M-V": -168.8, "PBE0-D3(BJ)": -146.0, "r²SCAN-D4": -164.9, "LC-ωPBE-D3(BJ)": -153.9, "CCSD(T)": -163.2, "ωB97M-V in C-PCM": -169.6}, "energy_without_thermal_terms_by_ωB97M-V_kJ_per_mol": -163.7}, "starts_in_the_search": 8911, "series": ["Si–SiH₃, with H or NH₂ on the centre, in which what changes is the number of NH₂ groups on the centre", "SiH(NH₂)₂–SiH₃ with each etchant"], "structures_ang": {"the separate cluster": ["N 1.444 -0.838 0.785", "Si 0.416 -0.198 -0.449", "N -0.822 -1.169 -1.168", "Si -0.657 1.674 0.477", "H 2.154 -1.530 0.542", "H 1.065 -1.039 1.710", "H 1.329 0.157 -1.566", "H -0.563 -1.934 -1.792", "H -1.645 -1.427 -0.624", "H -1.557 1.269 1.593", "H 0.324 2.650 1.025", "H -1.489 2.384 -0.533"], "the reactants' complex": ["N 1.249 0.047 0.473", "Si 0.445 -1.489 -0.073", "N -1.244 -1.204 0.102", "Si 1.199 -1.886 -2.263", "F 0.295 2.091 -0.864", "F 0.702 0.932 2.889", "O -1.721 -0.079 2.761", "O 0.000 3.160 1.578", "O -1.838 1.037 -1.876", "H 0.916 0.881 -0.112", "H 2.271 0.007 0.375", "H 0.855 -2.545 0.878", "H -1.657 -0.539 -0.566", "H -1.835 -2.035 0.168", "H 0.765 -0.776 -3.151", "H 0.602 -3.156 -2.753", "H 2.681 -1.996 -2.314", "H 1.046 0.323 1.488", "H -0.823 0.323 2.893", "H -1.650 -0.465 1.860", "H 0.260 2.376 2.122", "H 0.076 2.831 0.649", "H -1.584 0.686 -2.742", "H -1.009 1.473 -1.523"], "saddle 1": ["N 0.377 1.830 -0.617", "Si 0.967 0.262 -0.910", "N -0.246 -1.114 -0.624", "Si 3.042 -0.307 -0.010", "F 0.772 0.231 1.579", "F -2.679 -0.187 -0.306", "O 0.352 -2.231 2.158", "O -2.962 1.427 -2.314", "O -1.797 0.806 2.004", "H -0.141 2.332 -1.334", "H 0.159 2.144 0.324", "H 1.013 0.200 -2.400", "H -0.061 -1.652 0.238", "H -0.249 -1.781 -1.404", "H 3.558 0.778 0.862", "H 4.048 -0.503 -1.097", "H 2.988 -1.578 0.756", "H -1.247 -0.743 -0.529", "H -0.508 -2.271 2.602", "H 0.544 -1.255 2.055", "H -2.843 0.816 -1.534", "H -2.064 1.701 -2.550", "H -0.831 0.630 1.890", "H -2.191 0.466 1.163"], "intermediate 1": ["N 0.809 1.449 1.211", "Si 0.600 -0.261 1.513", "N -0.905 -0.251 0.126", "Si -0.847 -1.039 3.205", "F 1.953 -0.307 2.609", "F 0.113 0.215 -2.475", "O 1.051 -2.212 -2.202", "O 2.063 1.639 -1.380", "O -2.115 0.852 -3.650", "H 1.353 1.959 1.906", "H 0.001 2.006 0.938", "H 1.248 -1.253 0.612", "H -1.320 -1.184 0.043", "H -1.677 0.388 0.340", "H -0.725 -0.180 4.419", "H -2.290 -1.057 2.827", "H -0.498 -2.427 3.631", "H -0.552 -0.008 -0.821", "H 1.304 -2.231 -1.267", "H 0.692 -1.293 -2.334", "H 1.365 1.130 -1.863", "H 1.736 1.617 -0.449", "H -2.112 1.817 -3.736", "H -1.250 0.633 -3.206"], "saddle 2": ["N 1.084 -0.881 0.783", "Si -0.094 0.442 1.118", "N 0.883 1.598 -0.268", "Si -2.068 1.658 0.681", "F -1.055 -0.536 -0.719", "F -1.029 -0.563 2.235", "O -2.300 -2.457 0.543", "O 0.510 -0.634 -2.827", "O 2.865 -0.738 -1.251", "H 2.235 -0.791 -0.450", "H 0.600 -1.733 0.498", "H 0.635 1.200 2.194", "H 0.641 1.317 -1.223", "H 0.665 2.595 -0.183", "H -3.305 0.825 0.707", "H -2.317 2.740 1.694", "H -2.072 2.376 -0.632", "H -2.061 -2.101 1.416", "H 3.314 -1.595 -1.277", "H 1.573 -1.117 1.651", "H 1.899 1.508 -0.183", "H -0.117 -0.629 -2.057", "H -1.874 -1.785 -0.052", "H 1.391 -0.698 -2.399"], "intermediate 2": ["N 0.631 1.269 -0.032", "Si -0.399 0.661 -1.437", "N -0.725 -1.093 -0.411", "Si 1.521 -0.359 -2.552", "F -1.843 1.264 -0.588", "F -0.267 2.149 -2.333", "O -0.681 -0.898 3.129", "O -2.363 1.086 2.090", "O 1.540 -0.577 1.623", "H 1.458 1.753 -0.385", "H 1.221 0.180 0.980", "H -1.332 0.074 -2.494", "H -1.489 -0.981 0.262", "H -1.007 -1.836 -1.055", "H 2.910 0.076 -2.162", "H 1.594 -1.859 -2.436", "H 1.500 -0.141 -4.040", "H -1.019 -1.781 2.916", "H 2.304 -0.218 2.098", "H 0.135 1.958 0.540", "H 0.081 -1.436 0.117", "H -1.772 0.375 2.426", "H 0.163 -0.815 2.609", "H -2.160 1.151 1.133"], "saddle 3": ["N 1.017 -0.187 0.226", "Si -0.463 0.019 -0.720", "N -0.556 -1.968 -0.927", "Si 1.057 0.037 -3.376", "F -1.677 -0.115 0.444", "F -0.392 1.732 -0.566", "O -1.501 0.723 3.123", "O -0.286 2.983 1.927", "O 0.770 -0.806 2.904", "H 1.622 -0.938 -0.107", "H 0.860 -0.578 1.926", "H -1.290 0.119 -1.945", "H -0.283 -2.489 -0.087", "H -1.510 -2.260 -1.162", "H 2.284 -0.019 -4.297", "H 0.217 -0.995 -4.134", "H 0.418 1.278 -4.000", "H -1.824 0.470 2.238", "H 1.566 -0.443 3.320", "H 1.590 0.658 0.230", "H 0.047 -2.287 -1.692", "H -0.281 2.617 1.022", "H -0.677 0.182 3.201", "H -0.709 2.268 2.452"], "intermediate 3": ["N 0.970 1.099 0.260", "Si -0.270 2.200 -0.234", "N -1.464 0.660 -0.615", "Si 1.015 -1.462 -2.431", "F -1.397 2.632 0.895", "F 0.675 3.564 0.149", "O 0.346 0.555 2.982", "O 0.010 -2.917 0.437", "O -1.597 -1.106 1.790", "H 0.968 0.132 -0.072", "H -1.028 -1.776 1.343", "H -0.527 2.678 -1.609", "H -1.607 0.040 0.203", "H -2.388 0.986 -0.913", "H 1.047 -2.363 -3.662", "H 0.147 -0.358 -3.042", "H 2.356 -0.771 -2.667", "H 1.072 0.049 3.376", "H -0.963 -0.561 2.306", "H 1.923 1.456 0.284", "H -1.098 0.077 -1.378", "H 0.343 -2.465 -0.399", "H 0.653 0.774 2.063", "H 0.816 -3.123 0.936"], "saddle 4": ["N 0.626 1.990 1.476", "Si -0.796 1.826 0.514", "N 0.338 1.683 -1.111", "Si -1.096 -2.147 -1.732", "F -1.827 1.962 1.866", "F -1.484 3.151 -0.194", "O 1.630 -0.870 -1.018", "O -0.739 -2.216 2.126", "O 1.551 -0.778 1.638", "H 1.249 0.157 1.714", "H 0.525 2.305 2.438", "H -1.388 0.531 0.125", "H 0.981 2.470 -1.247", "H 0.905 0.807 -1.118", "H -1.925 -2.531 -0.523", "H -2.061 -1.253 -2.474", "H -1.163 -3.419 -2.545", "H 0.508 -1.450 -1.358", "H 1.669 -0.887 0.648", "H 1.505 2.316 1.080", "H -0.253 1.648 -1.948", "H -1.154 -2.301 1.252", "H 2.312 -1.294 -1.562", "H 0.089 -1.699 1.953"], "the products' complex": ["N -1.939 1.216 1.122", "Si -1.358 0.003 0.023", "N -0.061 -0.601 1.397", "Si 0.948 -2.154 -2.521", "F -2.446 0.508 -1.219", "F 1.872 1.322 1.887", "O 2.921 0.764 -0.403", "O 0.189 3.204 1.186", "O -1.954 -1.572 0.036", "H 2.158 0.624 -0.984", "H -2.667 -1.715 -0.603", "H -0.188 0.287 -0.844", "H 0.646 0.132 1.631", "H 0.463 -1.407 1.043", "H 1.575 -3.236 -3.323", "H -0.492 -2.064 -2.862", "H 1.105 -2.460 -1.079", "H 1.616 -0.867 -2.833", "H 2.518 0.987 0.486", "H -2.819 1.674 0.894", "H -0.494 -0.905 2.275", "H -1.869 1.076 2.128", "H -0.608 2.633 1.097", "H 0.884 2.549 1.466"]}, "run_times": ["search by a learned potential (OrbMol-v2) plus a model of solvation (24 atoms): 543 s on 32 vCPUs (AMD EPYC).", "convergence of saddles, with the descents to their ends, by B3LYP-D4 in C-PCM water, in PySCF, 4 runs (24 atoms): 384 to 799 s each on 8 vCPUs (AMD EPYC, Intel Xeon).", "relaxation of the lowest candidates by B3LYP-D4 in C-PCM water, in PySCF, 5 runs (24 atoms): 264 to 744 s each on 8 vCPUs (AMD EPYC, Intel Xeon).", "vibrations by B3LYP-D4 in C-PCM water, in PySCF, 9 runs (24 atoms): 422 to 585 s each on 16 vCPUs (AMD EPYC, Intel Xeon).", "search by a learned potential (OrbMol-v2) plus a model of solvation, 2 runs (12 atoms): 109 to 333 s each on 16 vCPUs (AMD EPYC).", "relaxation of the lowest candidates by B3LYP-D4 in C-PCM water, in PySCF, 5 runs (2 to 12 atoms): 12 to 105 s each on 4 vCPUs (AMD EPYC).", "vibrations by B3LYP-D4 in C-PCM water, in PySCF, 5 runs (2 to 12 atoms): 7 to 215 s each on 4 vCPUs (AMD EPYC).", "search by a learned potential (OrbMol-v2) plus a model of solvation, 3 runs (2 to 9 atoms): 11 to 38 s each on 4 vCPUs (AMD EPYC).", "def2-TZVPD single points in PySCF, in four functionals in SMD water, and in ωB97M-V also in C-PCM and a vacuum, 14 runs (2 to 24 atoms): 11 to 722 s each on 4 vCPUs (AMD EPYC, Intel Xeon)."]}